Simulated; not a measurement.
{"formula": "Bi2Cu2O2TeSe", "space_group": "P4mm", "property": "electric field gradients and quadrupole couplings", "method": {"name": "r²SCAN", "program": "dft", "known_error": "In our tests on 74 crystals, 83 quadrupole couplings of various elements lay typically 10% from the measured ones, and within 25% four times in five, though small ones can be far off."}, "notes": ["The gradients are for atoms at rest. Vzz is the tensor's principal value of largest size. A coupling is the size of eQVzz/h, for the isotope's tabulated quadrupole moment Q (Stone, IAEA, INDC(NDS)-0833, 2021, and for Bi arXiv:2503.19488). A site's number counts its element's sites in the structure's order. The gradients are calculated with harder PAW data than usual, which can change the gradients at elements other than Bi by about a tenth.", "Spin–orbit coupling is left out, which can move the gradients at and beside Bi and Te. In our tests it moved some heavy elements' by next to nothing, and Bi's in Bi₂Se₃ by over half.", "The remaining notes are on the crystal's structure and ground state.", "r²SCAN puts Cu's and Ag's filled d levels too high, so such a compound's gap is typically 0.6 to 1.1 eV too narrow, and can close.", "With spin–orbit coupling a gap in r²SCAN is usually too narrow, so it needn't be nearer the real one than the gap without."], "values": {"sites": {"Bi1": {"Vzz_1e21_V_per_m2": -10.4, "asymmetry": 0.0, "Vzz_axis": "along c", "isotope": "209Bi", "quadrupole_coupling_size_MHz": 106, "highest_NQR_line_MHz": 17.7}, "Bi2": {"Vzz_1e21_V_per_m2": -7.56, "asymmetry": 0.0, "Vzz_axis": "along c", "isotope": "209Bi", "quadrupole_coupling_size_MHz": 77.2, "highest_NQR_line_MHz": 12.9}, "Cu": {"Vzz_1e21_V_per_m2": 1.63, "asymmetry": 0.05, "isotope": "63Cu", "quadrupole_coupling_size_MHz": 8.67, "highest_NQR_line_MHz": 4.34}, "O": {"Vzz_1e21_V_per_m2": 1.13, "asymmetry": 0.38, "isotope": "17O", "quadrupole_coupling_size_MHz": 0.703, "highest_NQR_line_MHz": 0.205}, "Te": {"Vzz_1e21_V_per_m2": 12.5, "asymmetry": 0.0}, "Se": {"Vzz_1e21_V_per_m2": 0.53, "asymmetry": 0.0}}}, "structure": {"cell": {"a": 3.973, "c": 9.343}, "sites": [["Bi", "1a", 0, 0, 0], ["Bi", "1b", 0.5, 0.5, 0.2642], ["Cu", "2c", 0.5, 0, 0.6536], ["O", "2c", 0.5, 0, 0.1286], ["Te", "1a", 0, 0, 0.4628], ["Se", "1b", 0.5, 0.5, 0.8128]], "relaxed_in": "r²SCAN", "starting_structure": "a calculated one from the Open Quantum Materials Database"}, "ground_state": {"method": "r²SCAN", "program": "dft", "energy_above_hull_meV_per_atom": 24, "magnetic_order": "none"}, "notes_on_the_results": {"notes": ["By Löwdin's projections, Bi1's p orbital along the axis of Vzz holds 0.64 electrons, and the two across it 0.58 each on average; Bi2's p orbital along the axis of Vzz holds 0.65 electrons, and the two across it 0.62 each on average. These counts move charge from anions to cations, so they compare only between sites with like neighbours, and to about 0.03 electron. In our tests an imbalance of under 0.2 electron followed the gradient poorly."]}, "run_times": {"this_property": ["r²SCAN single point with electric field gradients (8 atoms, 256 k-points, 800 eV cutoff): 34 s on 4 vCPUs (AMD EPYC).", "r²SCAN single point (8 atoms, 256 k-points): 23 s on 4 vCPUs (AMD EPYC).", "Together these used 3.8 vCPU-minutes."]}}